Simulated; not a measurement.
{"formula": "NaBaBO3", "space_group": "C2/m", "property": "large polarons", "method": {"name": "r²SCAN, by Fröhlich's model and Feynman's solution of it, from the band masses, the Born charges and the vibrations at Γ", "program": "dft", "known_error": "In our tests on six simple semiconductors and halides, the electrons' coupling lay within 20% of the value that follows from measurements in five (listed by Devreese, arXiv:cond-mat/0004497) and was half of it in CuCl (whose measured phonon we took from memory), and holes, edges of d or f bands and compounds of Pb, Bi or Po weren't tested."}, "notes": ["Masses are in electron masses, at the polar phonons' energy from each band edge, and α is the Fröhlich coupling. The model leaves out short-range forces, which can trap a carrier whatever its α.", "The remaining notes are on the crystal's structure and ground state.", "The gap in r²SCAN is typically 20 to 30% too narrow, by our tests."], "caution": "Some of these results are doubtful; see the notes after them.", "values": {"electron_frohlich_coupling": 3.13, "electron_polaron_binding_meV": 160, "electron_polaron_mass_m_e": 1.2, "hole_frohlich_coupling": 9.42, "hole_polaron_binding_meV": null, "hole_polaron_mass_m_e": null, "mean_longitudinal_polar_phonon_meV": 48}, "structure": {"cell": {"a": 9.569, "b": 5.561, "c": 6.155, "beta": 99.03}, "sites": [["Na", "2a", 0, 0, 0], ["Na", "2c", 0, 0, 0.5], ["Ba", "4i", 0.3336, 0, 0.2571], ["B", "4i", 0.332, 0, 0.7485], ["O", "4i", 0.2016, 0, 0.8198], ["O", "8j", 0.1024, 0.2857, 0.2896]], "relaxed_in": "r²SCAN", "starting_structure": "a measured one from the Crystallography Open Database"}, "ground_state": {"method": "r²SCAN", "program": "dft", "energy_above_hull_meV_per_atom": 0, "magnetic_order": "none"}, "notes_on_the_results": {"notes": ["ε∞ is 2.96 and ε₀ is 9.87, and 1/ε∞ − 1/ε₀, as a mean over directions, is 0.236. The longitudinal polar modes that screen most lie between 40 and 158 meV. One mean stands for them only roughly.", "Electrons, at Γ: the conductivity mass is 0.57, and α uses ⟨√m⟩² = 0.59. Summed over the polar modes, α is 3.13, and with a mean phonon of 49 meV the length √(ħ/2mω) is 11.4 Å. The polaron is bound by 160 meV, and its mass is 1.2.", "Holes, at Γ: the conductivity mass is 4.4, and α uses ⟨√m⟩² = 5.1. Summed over the polar modes, α is 9.42, and with a mean phonon of 47 meV the length √(ħ/2mω) is 4.0 Å. The polaron is bound by 584 meV, and its mass is 860. With the band's anisotropy, the coupling is taken to add to the polaron's mass as α = 11.15 would in a round band. By direction and band, the masses run from about 2.4 to 16 or more, so one mass stands for them only roughly. The polaron's binding and mass count as no value, since so strongly coupled a carrier may well trap itself and hop, which a large polaron's model doesn't describe."]}, "run_times": {"this_property": ["r²SCAN DFPT Γ-point phonons, permittivity and Born charges with their ground state (12 atoms, 48 k-points, further k-points of its own for the field's response): 16 s on 16 vCPUs (AMD EPYC).", "r²SCAN single point with band energies (12 atoms, 48 k-points, bands at 105 k-points): 15 s on 4 vCPUs (AMD EPYC).", "Together these used 5.3 vCPU-minutes."]}}